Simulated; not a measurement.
{"material": "amorphous SiO₂/largely crystalline HfO₂ with an oxide layer of 75% Zr and 25% Ta", "family": "dipole layers between amorphous silica and largely crystalline hafnia", "design": {"dopant": "Zr", "codopant": "Ta", "share": 25}, "added_cations_1e14_per_cm2": {"Ta": 1.81, "Zr": 5.44}, "method": "Learned potentials made this structure. NEP89 quenched the two films, and PET-MAD relaxed them, and then, with every mass set to 25 u, melted the middle of the stack at 5000 K, held it at 3200 K for 4.5 ps, cooled it to 1400 K in 9 ps and then to 100 K, and relaxed it. r²SCAN at 500 eV (PAW, Γ point, dipole correction) then relaxed it for up to 12 steps, towards 0.12 eV/Å. Atoms tagged 0 stayed where the potentials put them, and those tagged 2 moved as one body. The undoped stacks' and crystalline oxides' values were calculated beforehand in the DFT code, with the same PAW files. A threshold shift is the vacuum step of a blank, which is the same stack with a layer of HfO₂, less this stack's.", "check_against_measurements": "This method missed its check: for six elements, differences between mean shifts were 0.32 V off, where 0.25 was allowed and predicting no change gives 0.44. That supports a large change's direction, and not its size. The other quantities are unchecked. No measured shift was compared for Zr.", "limits": "There is no silicon channel, gate metal or fixed charge, and the layer was put at the interface by hand. The potentials have no explicit long-range electrostatics. PET-MAD's energies favour large dipoles more than r²SCAN's do, so it probably exaggerates differences between layers. The slab's free faces can set its gap. The melt's height is fixed by an assumed volume for each oxide, which the added thickness mostly repeats.", "note": "This is one small glass. Its step scatters from glass to glass by 0.6 to 1.2 V, depending on the layer, so only the mean of many is a prediction. A state's shares are as the DFT code divides it among the atoms, and another division would give other shares.", "zero_of_the_shifts": "The blank only adds HfO₂ to HfO₂, which should shift nothing, yet its vacuum step lies 0.26 ± 0.05 V from that of the stack with no layer, for an unknown cause. So the zero of these shifts is unsure by about that much, and those from the blank were mostly more negative than the measured ones. This layer's mean shift is negative from the blank and positive from the stack with no layer, so the calculation doesn't show which way it moves a threshold.", "threshold_shift_of_all_cells_V": {"mean": -0.126, "standard_error": 0.059, "cells": 127, "mean_from_the_stack_with_no_layer": 0.139}, "r2SCAN": {"vacuum_step_hafnia_less_silica_eV": -1.429, "slab_gap_eV": 3.543, "highest_filled_state_shares": {"Si": 0.07, "O": 0.93, "Hf": 0.0, "Ta": 0.0, "Zr": 0.0}, "lowest_empty_state_shares": {"Si": 0.01, "O": 0.36, "Hf": 0.03, "Ta": 0.32, "Zr": 0.28}, "threshold_shift_V": 0.033, "largest_force_left_eV_per_angstrom": 0.111, "dopants": {"Ta": {"effective_coordination_number": 5.82, "oxygen_bond_angstrom": 1.976, "share_of_its_oxygens_on_Si": 0.08, "share_of_its_oxygens_on_Hf": 0.5}, "Zr": {"effective_coordination_number": 4.79, "oxygen_bond_angstrom": 2.044, "share_of_its_oxygens_on_Si": 0.27, "share_of_its_oxygens_on_Hf": 0.46}}, "Si_O_Si_bridges": 43, "oxygens_on_one_Si": 9, "O_O_bonds": 0}, "structure_from_the_learned_potentials": {"cell_angstrom": [10.5, 10.5, 29.0], "elements": "Si O O Si O O O O O O O O O O Si O O O O Si O Si O Si O O O Si O O Si O Si Si O O O O O Si O O Si Si Si Si Si O O O O O O Si Si O O O Si Si Si Si O O O O O O Si Si O O O O Hf O O Hf Hf O O Hf O O O O O Hf Hf O O Hf Hf O O Hf O O O O O Hf O O O Hf Hf Hf O O Hf O O O Hf O O O O O O O O Hf O Hf Hf Hf Hf O O O O O O O O Hf Hf Hf Hf O O O O O O Ta O O O O Zr O O Zr O Ta Zr O O Zr Zr O O Zr O O O", "tags": "1001111100110100100000001010110110011001000101000001100100111100111110012212212222211111122211212111212122211212122211221122112121112212122211111111111111111111111111111", "positions_angstrom": [[5.484, 5.263, 9.836], [6.033, 1.217, 6.224], [3.886, 8.082, 8.54], [3.314, 4.477, 11.84], [5.28, 10.355, 15.131], [0.444, 7.053, 11.77], [10.472, 0.59, 9.309], [6.861, 4.565, 10.412], [4.447, 2.524, 7.951], [1.002, 2.716, 5.187], [3.864, 5.519, 12.922], [8.044, 2.357, 11.473], [8.086, 0.843, 7.91], [1.366, 7.829, 9.576], [3.244, 1.565, 8.48], [6.092, 9.52, 7.756], [1.612, 4.726, 11.569], [9.304, 9.105, 7.959], [6.905, 5.936, 5.953], [1.547, 9.244, 5.791], [5.449, 5.414, 8.203], [9.769, 4.477, 8.42], [0.288, 3.91, 7.32], [2.596, 6.413, 5.914], [4.876, 1.433, 10.377], [10.462, 9.365, 5.512], [8.211, 10.347, 10.269], [6.982, 0.121, 6.926], [3.065, 7.836, 11.505], [4.144, 4.535, 10.44], [2.14, 1.703, 5.802], [9.363, 4.758, 11.583], [4.715, 7.845, 11.407], [4.805, 9.402, 8.727], [7.857, 9.764, 5.858], [8.966, 3.418, 9.314], [4.018, 0.011, 12.725], [8.753, 5.523, 7.73], [1.642, 5.239, 5.316], [3.882, 10.109, 14.328], [5.622, 3.816, 6.052], [9.032, 7.354, 5.895], [8.516, 5.862, 6.166], [7.953, 0.723, 11.628], [4.952, 2.414, 6.4], [1.046, 0.83, 10.518], [9.152, 8.893, 6.324], [4.192, 6.049, 5.895], [2.104, 0.169, 5.25], [2.278, 7.878, 5.209], [9.487, 4.816, 5.305], [2.35, 1.52, 9.86], [1.259, 9.814, 11.245], [5.515, 5.344, 6.567], [2.284, 7.912, 8.291], [5.031, 9.312, 10.483], [2.138, 6.531, 7.469], [2.01, 1.713, 7.438], [9.056, 10.46, 8.882], [1.54, 8.225, 11.119], [0.26, 5.507, 11.06], [8.248, 3.771, 10.736], [3.814, 0.082, 8.318], [1.738, 9.137, 7.395], [0.156, 5.398, 9.466], [8.981, 0.169, 12.733], [5.414, 6.775, 10.424], [3.09, 3.024, 12.498], [5.036, 0.39, 11.496], [0.465, 4.179, 5.73], [3.65, 2.209, 5.453], [6.496, 0.345, 12.208], [7.344, 10.086, 23.746], [2.096, 3.075, 23.764], [7.658, 8.267, 19.692], [2.096, 10.08, 23.752], [4.539, 6.572, 23.813], [2.381, 8.334, 19.683], [5.968, 3.075, 22.272], [9.783, 3.079, 23.81], [7.343, 3.082, 23.74], [0.723, 10.08, 22.28], [9.785, 6.582, 23.804], [0.128, 6.378, 16.188], [3.535, 3.14, 19.851], [8.86, 8.054, 17.769], [0.487, 4.856, 14.114], [7.688, 4.85, 19.677], [10.218, 3.115, 18.531], [2.096, 6.582, 23.762], [4.54, 3.07, 23.808], [0.725, 3.081, 22.289], [2.474, 4.871, 19.671], [9.188, 1.397, 18.249], [10.109, 4.83, 21.994], [4.962, 10.029, 18.598], [2.132, 8.328, 21.8], [1.004, 10.143, 20.111], [6.251, 10.055, 20.174], [1.022, 3.122, 20.095], [7.38, 8.329, 21.795], [10.289, 6.582, 18.372], [10.107, 8.331, 21.988], [3.812, 8.394, 18.145], [2.135, 4.832, 21.807], [8.638, 8.33, 23.377], [3.388, 1.322, 23.385], [7.693, 1.292, 19.661], [1.002, 6.54, 20.104], [7.382, 4.838, 21.791], [2.536, 1.363, 19.727], [4.539, 10.072, 23.81], [8.799, 9.946, 19.747], [9.785, 10.08, 23.803], [8.635, 1.33, 23.374], [7.379, 1.331, 21.788], [2.836, 5.854, 15.565], [3.855, 4.888, 18.042], [10.108, 1.333, 21.99], [4.852, 1.323, 21.989], [3.363, 8.575, 14.488], [6.215, 6.653, 20.1], [4.857, 4.826, 21.997], [3.388, 8.322, 23.386], [6.251, 2.938, 19.927], [4.988, 6.6, 18.341], [8.635, 4.83, 23.377], [1.408, 1.473, 16.022], [5.97, 10.076, 22.278], [8.726, 3.085, 20.003], [3.534, 10.07, 20.047], [1.28, 1.264, 18.126], [2.132, 1.335, 21.8], [4.856, 8.324, 21.995], [9.16, 4.829, 18.216], [7.345, 6.581, 23.756], [4.014, 1.284, 18.199], [0.726, 6.581, 22.285], [5.974, 6.576, 22.283], [3.391, 4.823, 23.39], [10.332, 10.117, 18.372], [0.352, 1.445, 14.264], [0.942, 8.354, 18.247], [5.53, 6.958, 16.09], [8.814, 6.624, 19.904], [5.633, 2.788, 16.376], [0.547, 1.876, 11.632], [1.368, 4.776, 15.908], [10.474, 10.475, 16.315], [0.252, 3.175, 16.568], [8.252, 1.575, 14.996], [8.194, 6.726, 14.861], [5.042, 3.236, 18.226], [3.548, 6.599, 19.872], [5.343, 7.807, 12.861], [10.026, 6.833, 14.321], [7.849, 9.668, 15.55], [9.419, 0.088, 14.583], [4.283, 6.857, 14.441], [6.346, 8.362, 18.112], [1.251, 4.983, 18.015], [7.398, 7.915, 16.254], [1.226, 3.004, 13.152], [6.367, 4.981, 18.186], [6.606, 0.76, 17.946], [6.581, 1.136, 15.92], [2.819, 0.505, 15.124], [10.162, 8.759, 14.232], [2.208, 3.193, 15.091]]}, "structure_after_r2SCAN": {"cell_angstrom": [10.5, 10.5, 29.0], "elements": "Si O O Si O O O O O O O O O O Si O O O O Si O Si O Si O O O Si O O Si O Si Si O O O O O Si O O Si Si Si Si Si O O O O O O Si Si O O O Si Si Si Si O O O O O O Si Si O O O O Hf O O Hf Hf O O Hf O O O O O Hf Hf O O Hf Hf O O Hf O O O O O Hf O O O Hf Hf Hf O O Hf O O O Hf O O O O O O O O Hf O Hf Hf Hf Hf O O O O O O O O Hf Hf Hf Hf O O O O O O Ta O O O O Zr O O Zr O Ta Zr O O Zr Zr O O Zr O O O", "tags": "1001111100110100100000001010110110011001000101000001100100111100111110012212212222211111122211212111212122211212122211221122112121112212122211111111111111111111111111111", "positions_angstrom": [[5.516, 5.25, 9.816], [6.033, 1.217, 6.224], [3.886, 8.082, 8.54], [3.346, 4.425, 11.718], [5.348, 10.081, 15.179], [0.467, 7.039, 11.75], [10.475, 0.555, 9.279], [6.902, 4.586, 10.402], [4.447, 2.524, 7.951], [1.002, 2.716, 5.187], [3.918, 5.469, 12.777], [8.028, 2.36, 11.451], [8.086, 0.843, 7.91], [1.367, 7.842, 9.578], [3.244, 1.565, 8.48], [6.092, 9.52, 7.756], [1.67, 4.739, 11.447], [9.304, 9.105, 7.959], [6.905, 5.936, 5.953], [1.547, 9.244, 5.791], [5.449, 5.414, 8.203], [9.769, 4.477, 8.42], [0.288, 3.91, 7.32], [2.596, 6.413, 5.914], [4.952, 1.415, 10.41], [10.462, 9.365, 5.512], [8.158, 10.341, 10.214], [6.982, 0.121, 6.926], [3.081, 7.839, 11.484], [4.183, 4.472, 10.335], [2.14, 1.703, 5.802], [9.407, 4.745, 11.55], [4.729, 7.84, 11.369], [4.805, 9.402, 8.727], [7.857, 9.764, 5.858], [8.987, 3.4, 9.304], [4.106, -0.045, 12.737], [8.753, 5.523, 7.73], [1.642, 5.239, 5.316], [3.95, 9.983, 14.313], [5.622, 3.816, 6.052], [9.032, 7.354, 5.895], [8.516, 5.862, 6.166], [7.98, 0.723, 11.574], [4.952, 2.414, 6.4], [1.044, 0.826, 10.476], [9.152, 8.893, 6.324], [4.192, 6.049, 5.895], [2.104, 0.169, 5.25], [2.278, 7.878, 5.209], [9.487, 4.816, 5.305], [2.375, 1.504, 9.861], [1.289, 9.834, 11.238], [5.515, 5.344, 6.567], [2.284, 7.912, 8.291], [5.061, 9.304, 10.469], [2.138, 6.531, 7.469], [2.01, 1.713, 7.438], [9.05, 10.451, 8.864], [1.556, 8.242, 11.115], [0.296, 5.505, 11.011], [8.274, 3.768, 10.72], [3.814, 0.082, 8.318], [1.738, 9.137, 7.395], [0.153, 5.427, 9.428], [9.113, 0.154, 12.548], [5.416, 6.754, 10.408], [3.089, 2.97, 12.352], [5.105, 0.356, 11.512], [0.465, 4.179, 5.73], [3.65, 2.209, 5.453], [6.563, 0.32, 12.244], [7.395, 10.056, 23.448], [2.147, 3.045, 23.466], [7.676, 8.24, 19.394], [2.147, 10.05, 23.454], [4.59, 6.542, 23.515], [2.421, 8.291, 19.381], [6.019, 3.045, 21.974], [9.834, 3.049, 23.512], [7.394, 3.052, 23.442], [0.774, 10.05, 21.982], [9.836, 6.552, 23.506], [0.109, 6.343, 15.954], [3.603, 3.109, 19.58], [8.835, 7.982, 17.476], [0.493, 4.835, 13.91], [7.723, 4.819, 19.386], [10.245, 3.084, 18.28], [2.146, 6.552, 23.464], [4.59, 3.04, 23.51], [0.776, 3.052, 21.991], [2.52, 4.83, 19.396], [9.219, 1.365, 17.976], [10.159, 4.8, 21.696], [4.98, 9.998, 18.251], [2.183, 8.298, 21.502], [1.064, 10.116, 19.832], [6.277, 10.037, 19.855], [1.078, 3.105, 19.824], [7.431, 8.3, 21.497], [10.292, 6.561, 18.112], [10.158, 8.301, 21.69], [3.828, 8.343, 17.843], [2.186, 4.802, 21.509], [8.689, 8.3, 23.079], [3.439, 1.293, 23.087], [7.723, 1.256, 19.371], [1.048, 6.507, 19.818], [7.433, 4.808, 21.493], [2.605, 1.338, 19.455], [4.59, 10.042, 23.512], [8.834, 9.906, 19.464], [9.836, 10.05, 23.505], [8.686, 1.3, 23.076], [7.43, 1.301, 21.49], [2.826, 5.834, 15.392], [3.882, 4.83, 17.753], [10.158, 1.303, 21.692], [4.903, 1.293, 21.691], [3.31, 8.496, 14.4], [6.259, 6.619, 19.798], [4.908, 4.796, 21.699], [3.438, 8.292, 23.088], [6.294, 2.903, 19.64], [5.016, 6.546, 18.055], [8.686, 4.8, 23.079], [1.502, 1.471, 15.837], [6.02, 10.046, 21.98], [8.766, 3.055, 19.73], [3.584, 10.029, 19.725], [1.295, 1.279, 17.907], [2.183, 1.305, 21.502], [4.906, 8.294, 21.697], [9.187, 4.798, 17.948], [7.396, 6.551, 23.458], [4.027, 1.266, 17.897], [0.777, 6.551, 21.987], [6.025, 6.546, 21.985], [3.442, 4.793, 23.092], [10.381, 10.107, 18.133], [0.492, 1.379, 14.07], [0.944, 8.324, 17.983], [5.549, 6.865, 15.898], [8.849, 6.604, 19.637], [5.651, 2.728, 16.062], [0.49, 1.932, 11.494], [1.358, 4.758, 15.716], [10.587, 10.44, 16.099], [0.246, 3.138, 16.305], [8.35, 1.571, 14.764], [8.174, 6.768, 14.576], [5.088, 3.19, 17.933], [3.588, 6.56, 19.585], [5.376, 7.822, 12.813], [10.023, 6.816, 14.085], [7.959, 9.695, 15.336], [9.522, 0.06, 14.403], [4.282, 6.794, 14.307], [6.353, 8.35, 17.825], [1.26, 4.941, 17.767], [7.376, 7.936, 15.97], [1.231, 3.002, 13.009], [6.396, 4.924, 17.902], [6.639, 0.781, 17.655], [6.648, 1.109, 15.632], [2.967, 0.48, 15.084], [10.22, 8.728, 14.026], [2.261, 3.197, 14.917]]}, "run_times": ["melt and quench of 2 cells with the learned potential PET-MAD, 64 runs (169 atoms): 3,575 to 5,745 s each on 4 vCPUs (AMD EPYC).", "r²SCAN relaxation, 128 runs (169 atoms): 101 to 1,097 s each on 16 vCPUs (AMD EPYC, Intel Xeon).", "HSE06 single point, 4 runs (169 atoms): 649 to 826 s each on 16 vCPUs (AMD EPYC, Intel Xeon)."]}